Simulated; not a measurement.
{"material": "amorphous SiO₂/largely crystalline HfO₂ with an oxide layer of 75% Tl and 25% Al", "family": "dipole layers between amorphous silica and largely crystalline hafnia", "design": {"dopant": "Al", "codopant": "Tl", "share": 75}, "added_cations_1e14_per_cm2": {"Al": 1.81, "Tl": 5.44}, "method": "Learned potentials made this structure. NEP89 quenched the two films, and PET-MAD relaxed them, and then, with every mass set to 25 u, melted the middle of the stack at 5000 K, held it at 3200 K for 4.5 ps, cooled it to 1400 K in 9 ps and then to 100 K, and relaxed it. r²SCAN at 500 eV (PAW, Γ point, dipole correction) then relaxed it for up to 12 steps, towards 0.12 eV/Å. Atoms tagged 0 stayed where the potentials put them, and those tagged 2 moved as one body. The undoped stacks' and crystalline oxides' values were calculated beforehand in the DFT code, with the same PAW files. A threshold shift is the vacuum step of a blank, which is the same stack with a layer of HfO₂, less this stack's.", "check_against_measurements": "This method missed its check: for six elements, differences between mean shifts were 0.32 V off, where 0.25 was allowed and predicting no change gives 0.44. That supports a large change's direction, and not its size. The other quantities are unchecked. Measured with Al alone, in other stacks: +40 mV for each 10¹⁴/cm² (Suarez-Segovia et al., IEEE Electron Device Letters), and +0.12 V for 0.56 nm of its oxide (Zheng et al., IEEE Transactions on Electron Devices, 2022). No measured shift was compared for Tl.", "limits": "There is no silicon channel, gate metal or fixed charge, and the layer was put at the interface by hand. The potentials have no explicit long-range electrostatics. PET-MAD's energies favour large dipoles more than r²SCAN's do, so it probably exaggerates differences between layers. The slab's free faces can set its gap. The melt's height is fixed by an assumed volume for each oxide, which the added thickness mostly repeats.", "note": "This is one small glass. Its step scatters from glass to glass by 0.6 to 1.2 V, depending on the layer, so only the mean of many is a prediction. A state's shares are as the DFT code divides it among the atoms, and another division would give other shares.", "zero_of_the_shifts": "The blank only adds HfO₂ to HfO₂, which should shift nothing, yet its vacuum step lies 0.26 ± 0.05 V from that of the stack with no layer, for an unknown cause. So the zero of these shifts is unsure by about that much, and those from the blank were mostly more negative than the measured ones.", "threshold_shift_of_all_cells_V": {"mean": -1.077, "standard_error": 0.091, "cells": 123, "mean_from_the_stack_with_no_layer": -0.815}, "r2SCAN": {"vacuum_step_hafnia_less_silica_eV": -0.711, "slab_gap_eV": 3.32, "highest_filled_state_shares": {"Si": 0.01, "O": 0.67, "Hf": 0.04, "Tl": 0.29, "Al": 0.0}, "lowest_empty_state_shares": {"Si": 0.02, "O": 0.3, "Hf": 0.02, "Tl": 0.66, "Al": 0.01}, "threshold_shift_V": -0.769, "largest_force_left_eV_per_angstrom": 0.066, "dopants": {"Al": {"effective_coordination_number": 4.2, "oxygen_bond_angstrom": 1.802, "share_of_its_oxygens_on_Si": 0.44, "share_of_its_oxygens_on_Hf": 0.56}, "Tl": {"effective_coordination_number": 2.93, "oxygen_bond_angstrom": 2.582, "share_of_its_oxygens_on_Si": 0.56, "share_of_its_oxygens_on_Hf": 0.5}}, "Si_O_Si_bridges": 45, "oxygens_on_one_Si": 6, "O_O_bonds": 0}, "structure_from_the_learned_potentials": {"cell_angstrom": [10.5, 10.5, 29.0], "elements": "Si O Si O O O O O O Si O O Si O O O Si O O O Si O O O Si O O O O O Si O Si Si Si Si Si Si O O O O O Si Si O O O Si O O Si O Si Si O O Si O Si O O O O Si O O O O O Si O O Hf O O O O O O O O Hf Hf O Hf O O Hf O O O O O O O O O Hf Hf Hf Hf Hf Hf Hf O Hf O O O O O Hf Hf Hf Hf O O O Hf O O O Hf O O O Hf O O O O O Hf Hf O O O O Hf O Hf O O Tl O Tl Al O Tl Tl O O Tl O O Al Tl", "tags": "00101001100001000111111100000101000011100011011011010110011001000110111021122122111211212121211222121211122111121121221122221122221212211212122111111111111111", "positions_angstrom": [[4.132, 8.754, 5.964], [2.688, 8.373, 5.263], [8.978, 7.846, 11.575], [7.721, 10.191, 6.326], [8.189, 7.606, 10.129], [3.812, 10.216, 6.572], [1.936, 1.716, 6.083], [3.946, 3.246, 10.105], [3.855, 9.134, 12.257], [5.612, 3.394, 6.676], [0.353, 2.418, 8.173], [10.269, 0.332, 6.679], [8.254, 7.881, 8.5], [6.352, 2.224, 10.502], [8.756, 3.938, 7.935], [3.432, 5.638, 8.383], [9.342, 2.672, 8.766], [1.562, 2.342, 10.377], [2.028, 6.387, 12.549], [5.613, 0.761, 12.5], [4.502, 8.173, 11.044], [6.083, 4.832, 10.472], [8.074, 0.623, 11.594], [1.433, 6.134, 9.959], [0.407, 1.832, 6.634], [3.043, 1.366, 8.352], [9.001, 9.326, 8.483], [4.945, 4.82, 6.253], [0.233, 7.231, 5.584], [10.031, 6.628, 11.69], [9.237, 6.753, 6.023], [3.433, 7.838, 9.912], [8.638, 3.799, 6.308], [2.546, 6.866, 9.008], [3.883, 5.871, 6.828], [1.753, 7.31, 6.11], [0.943, 5.844, 11.501], [6.893, 1.654, 11.917], [3.514, 0.803, 10.858], [9.83, 2.774, 5.807], [2.514, 5.866, 5.932], [5.71, 3.415, 8.281], [9.451, 2.954, 10.33], [0.291, 2.761, 11.239], [7.04, 8.724, 6.107], [5.312, 6.973, 11.668], [9.168, 0.153, 14.034], [8.46, 1.379, 8.288], [5.528, 3.446, 9.852], [10.487, 1.481, 12.208], [4.424, 7.41, 6.853], [7.538, 6.66, 14.041], [5.634, 8.903, 5.302], [5.8, 5.479, 11.922], [9.39, 0.223, 12.467], [9.16, 6.843, 7.646], [8.917, 5.226, 5.595], [3.007, 1.958, 9.856], [7.119, 5.435, 12.951], [3.354, 1.25, 6.784], [6.888, 8.104, 7.628], [8.669, 6.196, 15.097], [7.098, 3.296, 6.011], [4.581, 2.198, 6.272], [8.854, 0.055, 7.438], [8.018, 7.778, 12.91], [5.434, 9.42, 10.506], [1.863, 7.658, 7.73], [9.808, 9.272, 11.75], [4.874, 4.557, 12.84], [4.64, 10.424, 11.54], [8.114, 7.74, 5.36], [9.192, 1.546, 23.683], [8.134, 1.925, 18.168], [7.328, 5.067, 20.191], [6.383, 1.544, 23.733], [9.193, 5.049, 23.681], [7.455, 8.481, 20.138], [1.453, 3.295, 21.922], [3.948, 8.545, 23.684], [4.482, 0.072, 18.659], [9.244, 3.395, 17.219], [0.72, 10.239, 19.778], [10.487, 10.293, 23.31], [4.261, 7.902, 16.825], [5.893, 3.627, 19.904], [3.943, 1.551, 23.679], [4.867, 5.396, 19.496], [7.82, 1.546, 22.21], [5.08, 2.749, 14.612], [3.984, 6.794, 21.724], [10.049, 1.51, 19.244], [9.199, 8.547, 23.684], [6.978, 1.7, 16.539], [2.26, 4.796, 20.151], [3.94, 5.049, 23.685], [6.382, 5.044, 23.734], [3.978, 3.302, 21.724], [3.198, 4.943, 18.388], [5.237, 6.796, 23.31], [3.054, 1.484, 18.222], [2.572, 5.047, 22.208], [0.701, 3.269, 19.766], [8.296, 5.13, 16.882], [6.414, 6.806, 19.592], [6.703, 3.296, 21.92], [10.49, 6.796, 23.306], [1.88, 10.257, 18.058], [6.923, 1.692, 19.988], [6.766, 6.511, 17.596], [2.085, 1.53, 20.132], [9.229, 3.294, 21.726], [0.361, 6.713, 19.311], [5.455, 3.04, 16.546], [7.82, 5.046, 22.21], [3.38, 8.69, 18.411], [9.232, 10.294, 21.726], [1.133, 5.046, 23.731], [9.663, 6.402, 17.749], [6.272, 10.11, 19.621], [1.133, 1.545, 23.737], [6.389, 8.547, 23.736], [6.706, 10.295, 21.918], [5.232, 3.296, 23.308], [4.433, 3.006, 18.613], [10.199, 8.644, 19.29], [6.708, 6.797, 21.923], [5.24, 10.294, 23.308], [1.456, 10.296, 21.922], [3.983, 10.292, 21.727], [2.15, 6.73, 18.263], [9.233, 6.797, 21.724], [6.185, 7.063, 14.839], [2.575, 8.547, 22.21], [2.569, 1.546, 22.211], [6.891, 3.665, 18.143], [10.196, 4.906, 19.783], [1.459, 6.798, 21.916], [4.454, 5.073, 16.666], [10.483, 3.294, 23.31], [6.86, 4.328, 15.513], [7.824, 8.546, 22.211], [1.139, 8.544, 23.733], [2.208, 8.721, 20.128], [9.255, 8.726, 16.855], [5.048, 8.3, 19.475], [1.589, 8.465, 13.685], [5.383, 6.635, 16.373], [0.632, 4.235, 11.856], [6.652, 10.199, 15.129], [9.599, 2.558, 14.723], [7.309, 2.753, 12.986], [1.858, 3.323, 18.078], [2.753, 4.712, 14.195], [7.604, 10.398, 18.259], [3.751, 1.761, 16.442], [6.242, 3.837, 13.892], [3.159, 1.415, 14.218]]}, "structure_after_r2SCAN": {"cell_angstrom": [10.5, 10.5, 29.0], "elements": "Si O Si O O O O O O Si O O Si O O O Si O O O Si O O O Si O O O O O Si O Si Si Si Si Si Si O O O O O Si Si O O O Si O O Si O Si Si O O Si O Si O O O O Si O O O O O Si O O Hf O O O O O O O O Hf Hf O Hf O O Hf O O O O O O O O O Hf Hf Hf Hf Hf Hf Hf O Hf O O O O O Hf Hf Hf Hf O O O Hf O O O Hf O O O Hf O O O O O Hf Hf O O O O Hf O Hf O O Tl O Tl Al O Tl Tl O O Tl O O Al Tl", "tags": "00101001100001000111111100000101000011100011011011010110011001000110111021122122111211212121211222121211122111121121221122221122221212211212122111111111111111", "positions_angstrom": [[4.132, 8.754, 5.964], [2.688, 8.373, 5.263], [8.982, 7.841, 11.57], [7.721, 10.191, 6.326], [8.188, 7.605, 10.124], [3.812, 10.216, 6.572], [1.936, 1.716, 6.083], [3.952, 3.248, 10.11], [3.894, 9.125, 12.23], [5.612, 3.394, 6.676], [0.353, 2.418, 8.173], [10.269, 0.332, 6.679], [8.254, 7.881, 8.5], [6.36, 2.212, 10.474], [8.756, 3.938, 7.935], [3.432, 5.638, 8.383], [9.342, 2.672, 8.766], [1.57, 2.33, 10.37], [2.024, 6.4, 12.546], [5.649, 0.738, 12.47], [4.528, 8.175, 11.01], [6.108, 4.83, 10.436], [8.099, 0.619, 11.542], [1.434, 6.143, 9.957], [0.407, 1.832, 6.634], [3.043, 1.366, 8.352], [9.001, 9.326, 8.483], [4.945, 4.82, 6.253], [0.233, 7.231, 5.584], [10.024, 6.615, 11.674], [9.237, 6.753, 6.023], [3.442, 7.84, 9.897], [8.638, 3.799, 6.308], [2.546, 6.866, 9.008], [3.883, 5.871, 6.828], [1.753, 7.31, 6.11], [0.945, 5.852, 11.498], [6.916, 1.64, 11.882], [3.54, 0.794, 10.836], [9.83, 2.774, 5.807], [2.514, 5.866, 5.932], [5.71, 3.415, 8.281], [9.463, 2.959, 10.326], [0.304, 2.759, 11.233], [7.04, 8.724, 6.107], [5.343, 6.975, 11.621], [9.142, 0.175, 14.002], [8.46, 1.379, 8.288], [5.534, 3.443, 9.848], [10.501, 1.466, 12.18], [4.424, 7.41, 6.853], [7.529, 6.64, 14.008], [5.634, 8.903, 5.302], [5.826, 5.482, 11.883], [9.398, 0.218, 12.44], [9.16, 6.843, 7.646], [8.917, 5.226, 5.595], [3.017, 1.956, 9.855], [7.14, 5.422, 12.906], [3.354, 1.25, 6.784], [6.888, 8.104, 7.628], [8.65, 6.168, 15.069], [7.098, 3.296, 6.011], [4.581, 2.198, 6.272], [8.854, 0.055, 7.438], [8.015, 7.769, 12.895], [5.451, 9.421, 10.459], [1.863, 7.658, 7.73], [9.813, 9.26, 11.744], [4.888, 4.559, 12.783], [4.669, 10.415, 11.51], [8.114, 7.74, 5.36], [9.133, 1.526, 23.584], [8.084, 1.896, 18.085], [7.269, 5.049, 20.094], [6.324, 1.524, 23.635], [9.134, 5.028, 23.582], [7.387, 8.458, 20.043], [1.394, 3.275, 21.823], [3.889, 8.524, 23.586], [4.431, 0.061, 18.566], [9.204, 3.372, 17.156], [0.673, 10.213, 19.688], [10.428, 10.273, 23.211], [4.208, 7.876, 16.726], [5.842, 3.606, 19.815], [3.884, 1.531, 23.58], [4.805, 5.364, 19.405], [7.762, 1.526, 22.112], [5.062, 2.731, 14.527], [3.925, 6.774, 21.626], [10.002, 1.476, 19.153], [9.14, 8.527, 23.585], [6.938, 1.686, 16.446], [2.187, 4.801, 20.05], [3.881, 5.028, 23.586], [6.323, 5.024, 23.636], [3.919, 3.282, 21.626], [3.142, 4.92, 18.294], [5.178, 6.775, 23.211], [3.007, 1.46, 18.128], [2.513, 5.026, 22.11], [0.644, 3.243, 19.671], [8.251, 5.114, 16.848], [6.327, 6.787, 19.532], [6.644, 3.275, 21.822], [10.431, 6.775, 23.207], [1.827, 10.232, 17.954], [6.88, 1.666, 19.896], [6.701, 6.483, 17.536], [2.033, 1.508, 20.035], [9.17, 3.274, 21.628], [0.337, 6.675, 19.262], [5.411, 3.016, 16.462], [7.761, 5.026, 22.111], [3.327, 8.675, 18.307], [9.173, 10.274, 21.627], [1.075, 5.026, 23.633], [9.622, 6.385, 17.705], [6.22, 10.082, 19.526], [1.074, 1.524, 23.639], [6.33, 8.527, 23.637], [6.648, 10.274, 21.819], [5.174, 3.276, 23.209], [4.387, 2.976, 18.525], [10.162, 8.604, 19.24], [6.649, 6.776, 21.825], [5.181, 10.274, 23.21], [1.397, 10.276, 21.823], [3.924, 10.272, 21.628], [2.106, 6.712, 18.172], [9.174, 6.777, 21.625], [6.157, 7.028, 14.775], [2.516, 8.526, 22.112], [2.51, 1.526, 22.112], [6.848, 3.639, 18.06], [10.138, 4.872, 19.711], [1.4, 6.777, 21.817], [4.406, 5.051, 16.575], [10.424, 3.274, 23.212], [6.832, 4.308, 15.457], [7.766, 8.526, 22.113], [1.081, 8.524, 23.634], [2.168, 8.698, 20.031], [9.243, 8.697, 16.821], [4.982, 8.288, 19.372], [1.707, 8.472, 13.732], [5.339, 6.609, 16.304], [0.654, 4.236, 11.837], [6.713, 10.159, 15.064], [9.597, 2.605, 14.669], [7.322, 2.748, 12.942], [1.815, 3.305, 17.989], [2.73, 4.657, 14.122], [7.551, 10.37, 18.164], [3.698, 1.747, 16.343], [6.24, 3.821, 13.837], [3.146, 1.405, 14.131]]}, "run_times": ["melt and quench of 2 cells with the learned potential PET-MAD, 64 runs (158 atoms): 2,006 to 5,754 s each on 4 vCPUs (AMD EPYC, Intel Xeon).", "r²SCAN relaxation, 123 runs (158 atoms): 98 to 1,261 s each on 16 vCPUs (AMD EPYC, Intel Xeon).", "HSE06 single point, 4 runs (158 atoms): 378 to 661 s each on 16 vCPUs (AMD EPYC, Intel Xeon)."]}